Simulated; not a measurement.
{"formula": "Na3Bi2UTe6", "space_group": "C2/m", "property": "electric field gradients and quadrupole couplings", "method": {"name": "r²SCAN+rVV10", "program": "dft", "known_error": "In our tests on 74 crystals, none a known magnet or with a U, 83 quadrupole couplings lay typically 10% from the measured ones, but small ones can be far off, and in four salts with nearly degenerate d orbitals Fe's Mössbauer splittings were mostly 1.6 to 3 times too large."}, "notes": ["The gradients are for atoms at rest. Vzz is the tensor's principal value of largest size. A coupling is the size of eQVzz/h, for the isotope's tabulated quadrupole moment Q (Stone, IAEA, INDC(NDS)-0833, 2021, and for Bi arXiv:2503.19488). A site's number counts its element's sites in the structure's order. The gradients are calculated with harder PAW data than usual, which can change the gradients at elements other than Bi by about a tenth.", "Spin–orbit coupling is left out, which can move the gradients at and beside Bi, U and Te. In our tests it moved some heavy elements' by next to nothing, and Bi's in Bi₂Se₃ by over half.", "The gradients are those of the magnetic state, whose order, uneven filling of the orbitals or slight distortion can give a site a gradient or an asymmetry that the structure's symmetry forbids. Where it makes a site's atoms differ, the largest is given. An NQR line leaves out the hyperfine field of that order, which would split it.", "The remaining notes are on the crystal's structure and ground state.", "A partly filled 5f shell has several states in r²SCAN, and a calculation can end in one that is up to 0.1 eV per atom above the lowest, with another gap and another ranking of the magnetic orders.", "The ground state's moments on uranium are the spins alone, without the orbital moments that spin–orbit coupling brings. The real moments on uranium, and their order, may be quite different, or they may vanish.", "The ground state's band edges weren't searched for again with spin–orbit coupling, so its gap with that may be too wide. The ground state's two gaps alone don't show whether spin–orbit coupling has inverted the bands.", "With moments on an open 5f shell, the gap in r²SCAN+rVV10 was typically one to two thirds of HSE06's in our tests, both without spin–orbit coupling, which may narrow them.", "With spin–orbit coupling a gap in r²SCAN+rVV10 is usually too narrow, unless the bands are inverted, so it needn't be nearer the real one than the gap without.", "r²SCAN+rVV10 can choose the wrong magnetic order, or give one to a crystal that really has none."], "caution": "Some of these results are doubtful; see the notes after them.", "values": {"sites": {"Na1": {"Vzz_1e21_V_per_m2": -0.28, "asymmetry": 0.2, "isotope": "23Na", "quadrupole_coupling_size_MHz": 0.705, "highest_NQR_line_MHz": 0.355}, "Na2": {"Vzz_1e21_V_per_m2": 0.139, "asymmetry": 0.62, "isotope": "23Na", "quadrupole_coupling_size_MHz": 0.351, "highest_NQR_line_MHz": 0.186}, "Bi": {"Vzz_1e21_V_per_m2": -6.88, "asymmetry": 0.07, "Vzz_axis": "at 54° to its shortest bond (to Te)", "isotope": "209Bi", "quadrupole_coupling_size_MHz": 70.2, "highest_NQR_line_MHz": 11.7}, "U": {"Vzz_1e21_V_per_m2": null}, "Te1": {"Vzz_1e21_V_per_m2": -23.5, "asymmetry": 0.02}, "Te2": {"Vzz_1e21_V_per_m2": -23.9, "asymmetry": 0.02}}}, "structure": {"cell": {"a": 7.788, "b": 13.492, "c": 7.884, "beta": 109.2}, "sites": [["Na", "2a", 0, 0, 0], ["Na", "4g", 0, 0.3306, 0], ["Bi", "4h", 0, 0.1665, 0.5], ["U", "2d", 0, 0.5, 0.5], ["Te", "4i", 0.2442, 0, 0.7426], ["Te", "8j", 0.2483, 0.3316, 0.7404]], "relaxed_in": "r²SCAN+rVV10", "starting_structure": "a calculated one from the Alexandria database"}, "ground_state": {"method": "r²SCAN+rVV10", "program": "dft", "energy_above_hull_meV_per_atom": 8, "magnetic_order": "antiferromagnetic"}, "notes_on_the_results": {"notes": ["In 10²¹ V/m², Vzz comes out as −0.99 (asymmetry 0.95) at U. That isn't given as a value, since the f shell may be partly filled, and this calculation can't be relied on for which of its orbitals are filled.", "By Löwdin's projections, Bi's p orbital along the axis of Vzz holds 0.84 electrons, and the two across it 0.82 each on average. These counts move charge from anions to cations, so they compare only between sites with like neighbours, and to about 0.03 electron. In our tests an imbalance of under 0.2 electron followed the gradient poorly.", "Where the asymmetry is near 1, Vzz's sign and axis say little."]}, "run_times": {"this_property": ["r²SCAN+rVV10 single point with electric field gradients (24 atoms, 64 k-points, spin-polarised, 800 eV cutoff): 18 min on 32 vCPUs (Intel Xeon).", "r²SCAN+rVV10 single point (24 atoms, 64 k-points, spin-polarised): 38 min on 16 vCPUs (Intel Xeon).", "Together these used 19 vCPU-hours."]}}